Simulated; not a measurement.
{"formula": "FeCo4Ni4", "space_group": "I4/mmm", "property": "plasma frequency and Fermi velocity", "method": {"name": "r²SCAN", "program": "The DFT code and BoltzTraP2 26.3.1", "known_error": "In our tests on 28 metals, its plasma frequencies missed the measured ones by 13% in the median and were mostly too high, most of all in the magnets Fe and FeSn, at 1.7 and 2.6 times the measured."}, "notes": ["BoltzTraP2 interpolated the bands from 210 irreducible k-points. The sums over the Fermi surface are at 300 K, without spin–orbit coupling. The plasma frequency is Drude's, unscreened. All electrons are taken to have one mean free path λ, which isn't calculated. Correlations that make electrons heavier are left out.", "These are the figures of the magnetic order that is given, and can change much with that order.", "The remaining notes are on the crystal's structure and ground state.", "r²SCAN puts the magnetic metals Cr, Fe and Co too low in energy beside many of their compounds, so one that has been made can seem unstable, most of all where that element is among its competing phases.", "r²SCAN can give a metal moments that are too large, or that the real one lacks, and can choose the wrong order."], "structure": {"cell": {"a": 7.382, "c": 3.543}, "sites": [["Fe", "2a", 0, 0, 0], ["Co", "8h", 0.3311, 0.3311, 0], ["Ni", "8i", 0.3342, 0, 0]], "relaxed_in": "r²SCAN", "starting_structure": "a calculated one from the Alexandria database"}, "values": {"plasma_frequency_eV": 6.23, "rms_fermi_velocity_1e5_m_per_s": 4.07, "resistivity_times_mean_free_path_1e-16_ohm_m2": 7.98, "lowest_plasma_frequency_eV": 5.98, "highest_plasma_frequency_eV": 6.35, "resistivity_times_mean_free_path_along_best_axis_1e-16_ohm_m2": 7.74, "resistivity_times_mean_free_path_along_worst_axis_1e-16_ohm_m2": 8.11, "spin_polarisation_of_current_percent": 72}, "ground_state": {"method": "r²SCAN", "program": "dft", "energy_above_hull_meV_per_atom": 51, "magnetic_order": "ferromagnetic"}, "notes_on_the_results": {"notes": ["The plasma frequency is 6.35 eV in the ab plane and 5.98 along c, with a root mean square of 6.23.", "The resistivity times λ is 8.11 × 10⁻¹⁶ Ω m² in the ab plane and 7.74 along c, with a harmonic mean of 7.98.", "The mean plasma frequency is 5.78 eV for the majority spin and 2.32 eV for the minority spin, which add in squares. In these sums the two spins have 0.13 and 0.83 states per eV and atom, with root-mean-square velocities of 10.3 and 1.63 × 10⁵ m/s. With one relaxation time, the current's spin polarisation is 72%, in favour of the majority spin."]}, "run_times": {"this_property": ["r²SCAN single point with band energies, 3 runs (9 atoms, 1,029 k-points, spin-polarised): from 17 s (bands at 110 k-points) to 24 s (bands at 320 k-points) on 16 vCPUs (AMD EPYC), summing to 61 s.", "BoltzTraP2, band interpolation and Boltzmann transport, 2 runs (9 atoms, 18 bands): 54 s (110 irreducible k-points) and 60 s (210 irreducible k-points) on 4 vCPUs (AMD EPYC).", "Together these used 24 vCPU-minutes."]}}